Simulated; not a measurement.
{"material": "amorphous SiO₂/largely crystalline HfO₂ with an oxide layer of 50% Hg and 50% Yb", "family": "dipole layers between amorphous silica and largely crystalline hafnia", "design": {"dopant": "Yb", "codopant": "Hg", "share": 50}, "added_cations_1e14_per_cm2": {"Hg": 3.63, "Yb": 3.63}, "method": "Learned potentials made this structure. NEP89 quenched the two films, and PET-MAD relaxed them, and then, with every mass set to 25 u, melted the middle of the stack at 5000 K, held it at 3200 K for 4.5 ps, cooled it to 1400 K in 9 ps and then to 100 K, and relaxed it. r²SCAN in VASP at 420 eV (PAW, Γ point, dipole correction) then relaxed it for up to 12 steps, towards 0.12 eV/Å. Atoms tagged 0 stayed where the potentials put them, and those tagged 2 moved as one body. A threshold shift is the vacuum step of a blank, which is the same stack with a layer of HfO₂, less this stack's. The learned potential is poor for open 4f shells, so it melted Lu in place of Yb, and only the DFT relaxation tells the two apart. There Yb is trivalent, with its 4f electrons held in the core, so their levels are left out of the gap. Our DFT code has no PAW file of Eu, Gd or Yb with 4f in the core, so VASP calculated these cells. The undoped ones are our DFT code's.", "check_against_measurements": "This method missed its check: for six elements, differences between mean shifts were 0.32 V off, where 0.25 was allowed and predicting no change gives 0.44. That supports a large change's direction, and not its size. The other quantities are unchecked. No measured shift was compared for Hg. No measured shift was compared for Yb.", "limits": "There is no silicon channel, gate metal or fixed charge, and the layer was put at the interface by hand. The potentials have no explicit long-range electrostatics. PET-MAD's energies favour large dipoles more than r²SCAN's do, so it probably exaggerates differences between layers. The slab's free faces can set its gap. The melt's height is fixed by an assumed volume for each oxide, which the added thickness mostly repeats.", "note": "This is one small glass. Its step scatters from glass to glass by 0.6 to 1.2 V, depending on the layer, so only the mean of many is a prediction. A state's shares are of its weight inside VASP's PAW spheres, and another division would give other shares.", "zero_of_the_shifts": "The blank only adds HfO₂ to HfO₂, which should shift nothing, yet its vacuum step lies 0.26 ± 0.05 V from that of the stack with no layer, for an unknown cause. So the zero of these shifts is unsure by about that much, and those from the blank were mostly more negative than the measured ones.", "r2SCAN": {"vacuum_step_hafnia_less_silica_eV": -0.887, "slab_gap_eV": 2.086, "highest_filled_state_shares": {"O": 0.89, "Si": 0.0, "Hf": 0.04, "Hg": 0.05, "Yb": 0.01}, "lowest_empty_state_shares": {"O": 0.31, "Si": 0.01, "Hf": 0.03, "Hg": 0.63, "Yb": 0.02}, "threshold_shift_V": -0.938, "largest_force_left_eV_per_angstrom": 1.108, "dopants": {"Hg": {"effective_coordination_number": 3.28, "oxygen_bond_angstrom": 2.439, "share_of_its_oxygens_on_Si": 0.62, "share_of_its_oxygens_on_Hf": 0.62}, "Yb": {"effective_coordination_number": 5.04, "oxygen_bond_angstrom": 2.189, "share_of_its_oxygens_on_Si": 0.32, "share_of_its_oxygens_on_Hf": 0.74}}, "Si_O_Si_bridges": 41, "oxygens_on_one_Si": 14, "O_O_bonds": 1}, "structure_from_the_learned_potentials": {"cell_angstrom": [10.5, 10.5, 29.0], "elements": "O Si O O O O O O Si Si O O O Si O O O Si O O Si O O O Si Si O Si Si Si Si O O O O O O Si Si O Si O Si O O O O O Si Si O O O Si O O O Si O O Si O Si O O Si Si O O O O O Hf O O O Hf O O O O O O O O O Hf O Hf O O O O O O O Hf O O O O O Hf O Hf O O O Hf O Hf Hf Hf O O O Hf O Hf Hf O O O Hf Hf O Hf O Hf O O Hf O O O Hf O Hf Hf Hf O Hf O O O Hg Hg O Hg O Yb O Yb O O O O Hg Yb Yb O O", "tags": "110000110001111101010001101100011000100010010101110001001001010101101000212111222211222212122122111221111212222212121111211221222122111112122111111111111111111111", "positions_angstrom": [[9.616, 4.338, 12.505], [0.852, 1.048, 9.46], [7.84, 9.416, 5.753], [8.157, 5.403, 7.542], [1.144, 0.239, 5.999], [3.814, 4.537, 5.74], [6.146, 8.631, 10.343], [6.853, 0.784, 9.712], [5.002, 1.686, 6.275], [2.759, 5.348, 6.702], [5.724, 2.92, 5.529], [3.559, 10.155, 12.384], [4.391, 10.497, 9.84], [3.253, 9.846, 10.822], [7.102, 4.662, 11.646], [5.37, 7.286, 12.417], [7.448, 3.324, 9.05], [8.616, 5.181, 11.51], [1.737, 1.59, 8.121], [4.045, 7.498, 17.782], [8.158, 5.497, 5.914], [0.932, 2.723, 5.801], [3.029, 6.828, 6.121], [9.173, 4.981, 9.971], [9.452, 8.184, 11.818], [9.995, 9.21, 8.805], [9.773, 8.607, 10.273], [9.761, 3.658, 14.007], [6.322, 9.556, 6.319], [4.019, 7.942, 6.737], [8.679, 4.283, 8.592], [5.138, 6.043, 10.134], [8.629, 6.778, 11.842], [1.177, 5.092, 6.601], [6.14, 9.698, 7.936], [0.122, 8.522, 5.756], [2.466, 10.061, 14.77], [4.744, 5.787, 8.599], [5.435, 4.437, 5.984], [9.903, 0.354, 8.854], [8.078, 4.03, 16.428], [5.652, 0.36, 5.658], [0.051, 3.935, 6.379], [7.411, 2.12, 11.961], [9.838, 3.474, 7.774], [5.411, 2.923, 10.377], [8.956, 8.503, 7.792], [1.846, 10.45, 10.26], [3.87, 10.204, 14.013], [6.259, 2.233, 9.185], [4.578, 7.365, 8.173], [5.369, 8.294, 5.905], [9.338, 4.465, 5.425], [5.02, 7.532, 10.875], [8.583, 6.984, 5.514], [2.973, 9.179, 6.646], [9.457, 2.034, 13.929], [1.333, 9.26, 6.603], [5.412, 1.902, 7.82], [0.213, 1.911, 10.653], [9.041, 8.372, 6.17], [3.53, 8.219, 10.675], [1.845, 1.586, 6.502], [8.577, 9.466, 12.448], [5.596, 4.886, 7.546], [6.269, 3.245, 11.768], [5.889, 9.989, 9.484], [3.397, 1.702, 6.092], [0.37, 7.993, 12.552], [3.217, 5.222, 8.285], [0.969, 8.95, 8.16], [6.674, 5.241, 5.285], [6.51, 7.853, 23.289], [4.852, 8.976, 14.611], [10.466, 6.114, 23.662], [9.121, 6.204, 19.918], [10.37, 8.001, 19.442], [1.452, 7.749, 16.454], [2.408, 9.61, 23.709], [5.213, 9.602, 23.658], [2.727, 4.355, 21.885], [0.007, 4.366, 21.699], [5.81, 0.696, 18.407], [9.288, 2.543, 20.093], [2.409, 6.105, 23.703], [7.983, 0.856, 21.898], [6.509, 0.854, 23.285], [7.655, 9.607, 23.715], [3.751, 0.809, 19.087], [0.014, 0.857, 21.702], [0.751, 1.396, 16.598], [10.459, 2.618, 23.653], [2.733, 0.855, 21.894], [10.238, 9.748, 15.641], [5.264, 7.847, 21.7], [7.985, 7.86, 21.904], [1.671, 3.094, 16.2], [7.082, 10.291, 15.846], [3.655, 10.322, 17.264], [5.256, 4.352, 21.693], [2.403, 2.61, 23.704], [8.721, 0.925, 18.088], [1.492, 9.926, 16.586], [9.27, 9.632, 20.151], [5.31, 2.835, 14.89], [0.015, 7.871, 21.709], [3.546, 2.897, 15.776], [7.979, 4.361, 21.892], [3.847, 6.104, 22.176], [7.65, 2.607, 23.704], [9.097, 6.11, 22.188], [1.259, 4.359, 23.282], [5.634, 9.566, 16.934], [5.262, 0.849, 21.698], [5.641, 4.842, 14.915], [5.212, 6.098, 23.654], [5.213, 5.936, 16.424], [3.898, 9.544, 20.07], [2.38, 6.302, 17.537], [7.58, 7.048, 18.122], [5.208, 2.605, 23.651], [9.306, 7.811, 17.811], [1.445, 4.455, 17.599], [1.265, 7.86, 23.292], [1.26, 0.859, 23.287], [1.199, 6.505, 19.132], [3.848, 9.606, 22.181], [7.655, 6.103, 23.713], [9.093, 2.61, 22.179], [6.433, 8.691, 18.691], [10.465, 9.618, 23.673], [3.843, 2.606, 22.174], [4.174, 2.636, 20.036], [3.878, 6.035, 20.14], [6.792, 3.239, 19.215], [4.862, 7.731, 19.622], [9.297, 3.757, 17.443], [6.505, 4.354, 23.281], [7.407, 1.439, 19.402], [9.101, 9.61, 22.193], [2.734, 7.858, 21.897], [5.191, 4.364, 19.557], [3.284, 5.985, 15.615], [7.219, 5.276, 17.06], [5.208, 3.262, 12.943], [2.096, 5.089, 12.098], [4.007, 6.449, 13.718], [6.287, 6.201, 19.447], [6.799, 9.14, 13.689], [0.771, 3.817, 14.573], [8.952, 0.84, 15.986], [7.118, 2.744, 16.021], [9.175, 1.19, 11.976], [1.966, 1.555, 18.99], [6.394, 7.608, 16.474], [4.328, 4.803, 17.802], [4.806, 0.966, 14.326], [0.746, 7.826, 14.52], [10.262, 4.495, 19.245], [0.056, 0.815, 19.411], [0.977, 9.487, 18.553], [8.731, 4.456, 14.967]]}, "structure_after_r2SCAN": {"cell_angstrom": [10.5, 10.5, 29.0], "elements": "O Si O O O O O O Si Si O O O Si O O O Si O O Si O O O Si Si O Si Si Si Si O O O O O O Si Si O Si O Si O O O O O Si Si O O O Si O O O Si O O Si O Si O O Si Si O O O O O Hf O O O Hf O O O O O O O O O Hf O Hf O O O O O O O Hf O O O O O Hf O Hf O O O Hf O Hf Hf Hf O O O Hf O Hf Hf O O O Hf Hf O Hf O Hf O O Hf O O O Hf O Hf Hf Hf O Hf O O O Hg Hg O Hg O Yb O Yb O O O O Hg Yb Yb O O", "tags": "110000110001111101010001101100011000100010010101110001001001010101101000212111222211222212122122111221111212222212121111211221222122111112122111111111111111111111", "positions_angstrom": [[9.67, 4.55, 12.337], [0.833, 1.096, 9.429], [7.84, 9.416, 5.753], [8.157, 5.403, 7.542], [1.144, 0.239, 5.999], [3.814, 4.537, 5.74], [6.096, 8.677, 10.389], [6.812, 0.795, 9.735], [5.002, 1.686, 6.275], [2.759, 5.348, 6.702], [5.724, 2.92, 5.529], [3.582, 10.376, 12.237], [4.321, 10.483, 9.686], [3.213, 9.898, 10.734], [7.07, 4.708, 11.591], [5.27, 7.309, 12.488], [7.448, 3.324, 9.05], [8.54, 5.324, 11.416], [1.737, 1.59, 8.121], [3.942, 8.143, 17.247], [8.158, 5.497, 5.914], [0.932, 2.723, 5.801], [3.029, 6.828, 6.121], [9.16, 5.058, 9.924], [9.442, 8.236, 11.799], [9.995, 9.21, 8.805], [9.792, 8.623, 10.265], [9.662, 3.917, 13.854], [6.322, 9.556, 6.319], [4.019, 7.942, 6.737], [8.679, 4.283, 8.592], [5.091, 6.087, 10.153], [8.467, 6.907, 11.764], [1.177, 5.092, 6.601], [6.14, 9.698, 7.936], [0.122, 8.522, 5.756], [2.183, 10.386, 14.479], [4.744, 5.787, 8.599], [5.435, 4.437, 5.984], [9.903, 0.354, 8.854], [7.86, 4.485, 16.099], [5.652, 0.36, 5.658], [0.051, 3.935, 6.379], [7.297, 2.17, 11.969], [9.838, 3.474, 7.774], [5.359, 2.97, 10.297], [8.956, 8.503, 7.792], [1.777, 10.491, 10.247], [3.669, 10.457, 13.873], [6.249, 2.24, 9.159], [4.578, 7.365, 8.173], [5.369, 8.294, 5.905], [9.338, 4.465, 5.425], [4.978, 7.568, 10.928], [8.583, 6.984, 5.514], [2.973, 9.179, 6.646], [9.352, 2.316, 13.746], [1.333, 9.26, 6.603], [5.412, 1.902, 7.82], [0.182, 2.035, 10.578], [9.041, 8.372, 6.17], [3.488, 8.265, 10.698], [1.845, 1.586, 6.502], [8.651, 9.546, 12.416], [5.596, 4.886, 7.546], [6.197, 3.312, 11.675], [5.85, 9.997, 9.463], [3.397, 1.702, 6.092], [0.352, 7.828, 12.491], [3.217, 5.222, 8.285], [0.969, 8.95, 8.16], [6.674, 5.241, 5.285], [6.091, 8.475, 22.754], [4.522, 9.228, 14.57], [10.047, 6.737, 23.128], [8.723, 6.821, 19.41], [10.058, 8.592, 19.005], [1.268, 8.146, 16.426], [1.989, 10.233, 23.175], [4.794, 10.224, 23.124], [2.307, 4.977, 21.351], [-0.412, 4.988, 21.165], [5.596, 1.135, 17.958], [8.906, 3.085, 19.608], [1.99, 6.727, 23.169], [7.563, 1.478, 21.364], [6.089, 1.476, 22.751], [7.235, 10.229, 23.181], [3.756, 1.381, 18.6], [-0.406, 1.48, 21.168], [0.931, 1.76, 16.934], [10.039, 3.24, 23.119], [2.313, 1.478, 21.36], [10.267, 10.64, 15.572], [4.844, 8.47, 21.166], [7.566, 8.482, 21.37], [1.678, 3.631, 16.186], [6.851, 10.524, 15.365], [3.401, 10.859, 16.907], [4.837, 4.974, 21.158], [1.983, 3.232, 23.17], [8.468, 1.523, 17.635], [1.421, 10.188, 16.347], [8.866, 10.313, 19.613], [5.143, 3.051, 14.759], [-0.404, 8.494, 21.175], [3.493, 3.254, 15.815], [7.56, 4.984, 21.358], [3.428, 6.727, 21.641], [7.23, 3.229, 23.17], [8.678, 6.732, 21.654], [0.84, 4.981, 22.748], [5.307, 9.86, 16.412], [4.843, 1.471, 21.163], [5.253, 5.097, 14.608], [4.792, 6.72, 23.12], [4.834, 6.494, 15.884], [3.663, 10.122, 19.565], [2.32, 6.752, 17.564], [7.357, 7.448, 17.714], [4.788, 3.228, 23.117], [8.999, 8.392, 17.366], [1.298, 5.0, 17.483], [0.845, 8.482, 22.758], [0.84, 1.481, 22.753], [0.814, 7.043, 18.866], [3.429, 10.228, 21.647], [7.235, 6.726, 23.179], [8.673, 3.233, 21.645], [6.235, 9.143, 18.184], [10.045, 10.24, 23.139], [3.424, 3.228, 21.64], [3.689, 3.25, 19.484], [3.43, 6.732, 19.494], [6.368, 3.596, 18.823], [4.682, 8.326, 19.151], [9.122, 4.341, 17.087], [6.085, 4.977, 22.746], [7.202, 1.858, 19.038], [8.682, 10.233, 21.659], [2.314, 8.48, 21.363], [4.98, 4.909, 19.12], [2.882, 6.391, 15.386], [6.917, 5.679, 16.67], [5.07, 3.377, 12.804], [1.694, 4.647, 11.638], [3.657, 5.682, 13.103], [5.98, 6.716, 19.077], [6.66, 8.93, 13.57], [0.617, 4.076, 14.554], [8.503, 1.195, 15.57], [6.975, 3.111, 15.73], [9.08, 1.221, 11.873], [1.785, 2.363, 18.037], [6.246, 7.979, 15.988], [4.126, 5.422, 17.409], [4.565, 1.23, 14.316], [0.87, 7.847, 14.436], [9.994, 5.142, 18.9], [-0.262, 1.352, 18.931], [0.797, 10.037, 18.369], [8.507, 4.787, 14.602]]}, "run_times": ["melt and quench of 2 cells with the learned potential PET-MAD, 64 runs (162 atoms): 2,066 to 5,110 s each on 4 vCPUs (AMD EPYC, Intel Xeon).", "r²SCAN relaxation in VASP, 114 runs (162 atoms): 1,235 to 19,064 s each on 16 vCPUs (AMD EPYC, Intel Xeon).", "HSE06 single point in VASP, 3 runs (162 atoms): 1,603 to 1,974 s each on 16 vCPUs (AMD EPYC)."]}